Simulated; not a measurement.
{"material": "TaPd₃ on GaN(10-10)", "family": "contacts to nitride semiconductors", "design": {"semiconductor": "GaN", "face": "(10-10)", "contact": "TaPd3"}, "name": "TaPd₃ on GaN(10-10)", "semiconductor": "GaN", "semiconductor_face": "(10-10)", "contact": "TaPd3", "contact_structure": "relaxed from COD 1523443", "contact_space_group": "I4/mmm", "spin": "none, so any magnetic order is left out", "terminating_element": null, "segregated_element": null, "method": "Periodic cells of alternating semiconductor and contact, each with two interfaces and its own orientation of the contact, which takes the strain. The learned potential PET-MAD chose each cell's endings and arrangement. Our DFT code then relaxed all but the semiconductor's middle in r²SCAN (PAW, 480 eV). A barrier joins r²SCAN's Fermi level to the bulk's HSE06 band edges through the electrostatic potential in that middle, with spin–orbit coupling in the valence edge. It and the interface energy are means of the cell's two interfaces. The interface energy is against the bulk semiconductor and the strained contact, whose strain energy is the learned potential's, at the chemical potentials given, which are in the middle of any range that is left free, and against the pure element for any added atoms. That with no reservoir has each cell at the potentials that favour it least, of those that the two crystals allow. A relaxation has settled once its forces are under 0.12 eV/Å and the next step promises under 0.03 eV, or once they are under 0.35 eV/Å and two steps have gained under 0.03 eV.", "check_against_measurements": {"summary": "This method failed its comparison with measurements on such contacts. Against published electron barriers of 13 contacts on GaN and AlN, it was 1.16 eV off (root mean square), though studies of n-type and p-type layers differ by more than that among themselves. Within one study, the difference between two contacts was 1.00 eV off, which is worse than the 0.42 eV of predicting none. AlGaN₂, BN, most compounds and interface energies are unchecked. That comparison came before the search was made to favour stoichiometric faces, and a rerun of most of its cases was still worse than predicting none. The calculated gaps of GaN and AlN are 3.15 and 5.61 eV, against a measured 3.43 (Liu et al., MRS Proceedings) and 6.02 (Physical Review B 82, 075208, 2010). So these values are this method's, and aren't known to be a real contact's.", "properties": {}}, "notes": ["with one cell, the barrier is that of the arrangement found, and another search could give a different one", "every interface is clean and at 0 K; the search lets the outer 3 to 4 Å of each crystal mix, which for a reactive metal can take up most or all of the contact, as that may be only 11 Å thick", "the search is short and can miss the lowest arrangement, and the barriers have no image lowering or band bending", "the k-mesh is shifted to leave out the zone's centre, so states at a band's very edge aren't sampled; a negative barrier means that the Fermi level lies in the band, and its size is rough", "VASP supplied the band edges' small steps from the k-mesh to the true extrema, and the spin–orbit shift", "in choosing the cells, any more or less N than a stoichiometric face has was priced at whichever end of the semiconductor's range of chemical potentials favours it least"], "electron_barrier_eV": 0.93, "hole_barrier_eV": 2.22, "hse06_band_gap_eV": 3.15, "interface_energy_J_per_m2": 1.3, "interface_energy_with_no_reservoir_J_per_m2": 1.3, "values_are": "means over the cells", "cells_without_a_result": 0, "barrier_standard_error_eV": 0.27, "barrier_standard_error_is": "from the 0.27 eV by which such a contact's cells usually scatter", "chemical_potentials_against_the_elements_eV": {"Ga": -0.65, "N": -0.65, "Ta": -0.98, "Pd": -0.33}, "cells": [{"contact_face": "(112)", "contact_strains_percent": [-1.6, -5.7], "area_angstrom2": 49.7, "formula": "Ga48N48Pd36Ta12", "electron_barrier_eV": 0.93, "hole_barrier_eV": 2.22, "interface_energy_J_per_m2": 1.3, "k_mesh": [6, 4, 1], "largest_force_eV_per_angstrom": 0.095, "relaxation_settled": true, "thickest_mixed_layer_angstrom": 0.0, "contact_atoms": 48, "contact_atoms_over_3.6_angstrom_from_the_semiconductors": 32, "structure_from_the_learned_potential": {"lattice_angstrom": [[0.0, 5.194, 0.0], [-9.565, 0.0, 0.0], [-0.081, 0.005, 36.466]], "species": ["Pd", "Ta", "Pd", "Ta", "Pd", "Pd", "Pd", "Pd", "Pd", "Pd", "Pd", "Pd", "Pd", "Pd", "Ta", "Ta", "Ga", "Ga", "N", "N", "Ga", "N", "Ga", "Ga", "N", "N", "N", "Ga", "N", "N", "Ga", "Ga", "Ga", "N", "N", "Ga", "N", "N", "Ga", "Ga", "Ga", "N", "Ga", "N", "Ga", "N", "Ga", "N", "Ga", "N", "Ga", "N", "Ga", "N", "Ga", "N", "Ga", "N", "Ga", "N", "Ga", "N", "Ga", "N", "Ga", "N", "Ga", "N", "Ga", "N", "Ga", "N", "Ga", "N", "Ga", "N", "Ga", "N", "Ga", "N", "Ga", "N", "Ga", "N", "Ga", "N", "Ga", "N", "Ga", "Ga", "N", "N", "Ga", "N", "N", "Ga", "Ga", "Ga", "N", "N", "Ga", "N", "N", "N", "Ga", "Ga", "N", "Ga", "N", "N", "Ga", "Ga", "Ta", "Ta", "Pd", "Pd", "Pd", "Pd", "Pd", "Pd", "Pd", "Pd", "Pd", "Pd", "Ta", "Pd", "Pd", "Ta", "Ta", "Ta", "Pd", "Pd", "Pd", "Pd", "Pd", "Pd", "Ta", "Ta", "Pd", "Pd", "Pd", "Pd", "Pd", "Pd"], "cartesian_positions_angstrom": [[-8.026, 3.103, -14.752], [-8.043, 0.512, -14.779], [-3.242, 3.095, -14.724], [-3.278, 0.514, -14.751], [-0.863, 4.397, -14.792], [-0.852, 1.812, -14.785], [-5.651, 4.398, -14.739], [-5.651, 1.811, -14.705], [-8.806, 4.4, -12.517], [-1.623, 0.529, -12.533], [-4.006, 4.391, -12.491], [-8.771, 1.802, -12.454], [-4.029, 1.794, -12.399], [-6.436, 0.503, -12.357], [-1.641, 3.09, -12.156], [-6.427, 3.114, -11.706], [-7.927, 0.094, -10.203], [-4.824, 0.095, -10.198], [-4.957, 3.221, -10.185], [-1.594, 3.233, -10.165], [-1.606, 0.093, -10.155], [-7.811, 3.222, -10.151], [-3.263, 2.598, -9.287], [-9.502, 2.6, -9.279], [-9.539, 0.646, -9.221], [-3.221, 0.645, -9.205], [-6.373, 0.629, -9.109], [-6.375, 2.541, -8.979], [-3.21, 3.229, -7.437], [-9.548, 3.23, -7.433], [-9.556, 5.191, -7.372], [-3.2, 5.189, -7.365], [-6.376, 5.181, -7.286], [-6.375, 3.24, -7.245], [-1.594, 0.633, -6.471], [-1.596, 2.595, -6.491], [-7.986, 0.636, -6.426], [-4.769, 0.636, -6.421], [-8.006, 2.587, -6.402], [-4.748, 2.587, -6.4], [-4.778, -0.0, -4.577], [-4.775, 3.242, -4.591], [-1.594, 0.002, -4.608], [-1.595, 3.232, -4.644], [-7.976, 0.0, -4.579], [-7.979, 3.242, -4.593], [-6.377, 2.599, -3.682], [-6.377, 0.642, -3.682], [-3.188, 2.599, -3.682], [-3.188, 0.642, -3.682], [0.0, 2.599, -3.682], [0.0, 0.642, -3.682], [-3.188, 0.002, -1.841], [-3.188, 3.239, -1.841], [0.0, 0.002, -1.841], [0.0, 3.239, -1.841], [-6.377, 0.002, -1.841], [-6.377, 3.239, -1.841], [-4.783, 2.599, -0.92], [-4.783, 0.642, -0.92], [-1.594, 2.599, -0.92], [-1.594, 0.642, -0.92], [-7.971, 2.599, -0.92], [-7.971, 0.642, -0.92], [-1.594, 0.002, 0.92], [-1.594, 3.239, 0.92], [-7.971, 0.002, 0.92], [-7.971, 3.239, 0.92], [-4.783, 0.002, 0.92], [-4.783, 3.239, 0.92], [-3.188, 2.599, 1.841], [-3.188, 0.642, 1.841], [0.0, 2.599, 1.841], [0.0, 0.642, 1.841], [-6.377, 2.599, 1.841], [-6.377, 0.642, 1.841], [0.0, 0.002, 3.682], [0.0, 3.239, 3.682], [-6.377, 0.002, 3.682], [-6.377, 3.239, 3.682], [-3.188, 0.002, 3.682], [-3.188, 3.239, 3.682], [-1.598, 2.599, 4.577], [-1.603, 0.647, 4.59], [-7.966, 2.6, 4.58], [-7.964, 0.647, 4.592], [-4.782, 2.601, 4.609], [-4.782, 0.638, 4.644], [-1.63, 5.19, 6.399], [-7.935, 5.191, 6.402], [-1.608, 3.24, 6.42], [-7.956, 3.24, 6.426], [-4.78, 5.199, 6.491], [-4.782, 3.237, 6.471], [-0.002, 0.652, 7.242], [-0.0, 2.593, 7.286], [-3.176, 2.602, 7.366], [-6.385, 2.603, 7.373], [-6.393, 0.642, 7.432], [-3.167, 0.641, 7.437], [-0.005, 5.15, 8.976], [-0.004, 3.238, 9.107], [-3.155, 3.255, 9.206], [-6.4, 3.255, 9.222], [-6.436, 5.21, 9.279], [-3.112, 5.207, 9.289], [-8.134, 0.637, 10.141], [-4.769, 2.703, 10.156], [-4.78, 0.65, 10.167], [-1.419, 0.641, 10.188], [-1.551, 2.706, 10.197], [-8.015, 2.707, 10.201], [-9.495, 0.53, 11.699], [-4.727, 0.503, 12.159], [-9.493, 3.117, 12.363], [-2.335, 4.402, 12.395], [-7.154, 4.412, 12.457], [-2.359, 1.805, 12.49], [-7.127, 1.817, 12.519], [-4.745, 3.138, 12.536], [-0.723, 4.414, 14.717], [-0.718, 1.809, 14.742], [-5.52, 4.414, 14.794], [-5.506, 1.808, 14.795], [-3.093, 3.118, 14.744], [-3.127, 0.505, 14.723], [-7.912, 0.511, 14.75], [-7.896, 3.116, 14.782], [-6.41, 0.516, 17.042], [-1.617, 0.514, 17.015], [-1.587, 3.115, 17.048], [-6.375, 3.114, 17.097], [-8.781, 4.414, 17.077], [-3.993, 4.415, 17.093], [-8.778, 1.815, 17.082], [-3.991, 1.814, 17.092], [-4.837, 3.112, 19.454], [-0.044, 3.113, 19.426], [-0.076, 0.517, 19.372], [-4.864, 0.519, 19.422], [-7.235, 1.816, 19.395], [-2.457, 1.817, 19.377], [-7.239, 4.412, 19.39], [-2.461, 4.41, 19.38]]}, "structure_relaxed_in_r2scan": {"lattice_angstrom": [[0.0, 5.194, 0.0], [-9.565, 0.0, 0.0], [-0.165, -0.012, 36.396]], "species": ["Pd", "Ta", "Pd", "Ta", "Pd", "Pd", "Pd", "Pd", "Pd", "Pd", "Pd", "Pd", "Pd", "Pd", "Ta", "Ta", "Ga", "Ga", "N", "N", "Ga", "N", "Ga", "Ga", "N", "N", "N", "Ga", "N", "N", "Ga", "Ga", "Ga", "N", "N", "Ga", "N", "N", "Ga", "Ga", "Ga", "N", "Ga", "N", "Ga", "N", "Ga", "N", "Ga", "N", "Ga", "N", "Ga", "N", "Ga", "N", "Ga", "N", "Ga", "N", "Ga", "N", "Ga", "N", "Ga", "N", "Ga", "N", "Ga", "N", "Ga", "N", "Ga", "N", "Ga", "N", "Ga", "N", "Ga", "N", "Ga", "N", "Ga", "N", "Ga", "N", "Ga", "N", "Ga", "Ga", "N", "N", "Ga", "N", "N", "Ga", "Ga", "Ga", "N", "N", "Ga", "N", "N", "N", "Ga", "Ga", "N", "Ga", "N", "N", "Ga", "Ga", "Ta", "Ta", "Pd", "Pd", "Pd", "Pd", "Pd", "Pd", "Pd", "Pd", "Pd", "Pd", "Ta", "Pd", "Pd", "Ta", "Ta", "Ta", "Pd", "Pd", "Pd", "Pd", "Pd", "Pd", "Ta", "Ta", "Pd", "Pd", "Pd", "Pd", "Pd", "Pd"], "cartesian_positions_angstrom": [[-8.001, 3.148, -14.737], [-7.971, 0.555, -14.704], [-3.214, 3.134, -14.709], [-3.213, 0.553, -14.692], [-0.829, 4.44, -14.754], [-0.81, 1.855, -14.731], [-5.616, 4.436, -14.69], [-5.618, 1.853, -14.643], [-8.819, 4.445, -12.506], [-1.617, 0.573, -12.488], [-4.004, 4.436, -12.467], [-8.774, 1.846, -12.433], [-4.033, 1.839, -12.363], [-6.45, 0.539, -12.286], [-1.652, 3.132, -12.184], [-6.439, 3.134, -11.835], [-7.942, 0.065, -10.201], [-4.832, 0.073, -10.194], [-4.953, 3.239, -10.172], [-1.593, 3.243, -10.167], [-1.624, 0.076, -10.132], [-7.818, 3.246, -10.114], [-3.272, 2.599, -9.302], [-9.495, 2.602, -9.293], [-9.551, 0.65, -9.21], [-3.234, 0.65, -9.184], [-6.383, 0.641, -9.108], [-6.38, 2.558, -9.021], [-3.208, 3.233, -7.423], [-9.554, 3.233, -7.417], [-9.559, 5.193, -7.378], [-3.206, 5.193, -7.364], [-6.379, 5.183, -7.305], [-6.374, 3.242, -7.246], [-1.597, 0.637, -6.458], [-1.598, 2.597, -6.498], [-7.988, 0.639, -6.419], [-4.776, 0.639, -6.41], [-8.002, 2.59, -6.417], [-4.755, 2.588, -6.414], [-4.779, -0.002, -4.586], [-4.775, 3.24, -4.584], [-1.594, 0.002, -4.615], [-1.595, 3.233, -4.632], [-7.976, -0.0, -4.59], [-7.978, 3.24, -4.586], [-6.377, 2.599, -3.682], [-6.377, 0.642, -3.682], [-3.188, 2.599, -3.682], [-3.188, 0.642, -3.682], [0.0, 2.599, -3.682], [0.0, 0.642, -3.682], [-3.188, 0.002, -1.841], [-3.188, 3.239, -1.841], [0.0, 0.002, -1.841], [0.0, 3.239, -1.841], [-6.377, 0.002, -1.841], [-6.377, 3.239, -1.841], [-4.783, 2.599, -0.92], [-4.783, 0.642, -0.92], [-1.594, 2.599, -0.92], [-1.594, 0.642, -0.92], [-7.971, 2.599, -0.92], [-7.971, 0.642, -0.92], [-1.594, 0.002, 0.92], [-1.594, 3.239, 0.92], [-7.971, 0.002, 0.92], [-7.971, 3.239, 0.92], [-4.783, 0.002, 0.92], [-4.783, 3.239, 0.92], [-3.188, 2.599, 1.841], [-3.188, 0.642, 1.841], [0.0, 2.599, 1.841], [0.0, 0.642, 1.841], [-6.377, 2.599, 1.841], [-6.377, 0.642, 1.841], [0.0, 0.002, 3.682], [0.0, 3.239, 3.682], [-6.377, 0.002, 3.682], [-6.377, 3.239, 3.682], [-3.188, 0.002, 3.682], [-3.188, 3.239, 3.682], [-1.597, 2.596, 4.587], [-1.602, 0.643, 4.585], [-7.966, 2.597, 4.591], [-7.964, 0.643, 4.587], [-4.782, 2.598, 4.616], [-4.782, 0.636, 4.633], [-1.621, 5.186, 6.415], [-7.939, 5.188, 6.419], [-1.599, 3.236, 6.412], [-7.953, 3.236, 6.42], [-4.778, 5.194, 6.499], [-4.779, 3.234, 6.459], [-0.001, 0.645, 7.249], [0.004, 2.587, 7.308], [-3.169, 2.596, 7.367], [-6.381, 2.597, 7.38], [-6.386, 0.636, 7.419], [-3.167, 0.636, 7.425], [0.005, 5.155, 9.024], [0.009, 3.238, 9.111], [-3.14, 3.246, 9.187], [-6.387, 3.246, 9.212], [-6.442, 5.199, 9.295], [-3.101, 5.196, 9.304], [-8.12, 0.648, 10.116], [-4.749, 2.673, 10.136], [-4.779, 0.645, 10.172], [-1.42, 0.642, 10.176], [-1.541, 2.669, 10.198], [-7.996, 2.662, 10.204], [-9.483, 0.534, 11.838], [-4.709, 0.531, 12.188], [-9.473, 3.133, 12.291], [-2.324, 4.432, 12.366], [-7.148, 4.438, 12.441], [-2.354, 1.834, 12.474], [-7.105, 1.844, 12.51], [-4.74, 3.166, 12.493], [-0.737, 4.442, 14.65], [-0.738, 1.831, 14.695], [-5.544, 4.444, 14.738], [-5.525, 1.835, 14.759], [-3.141, 3.142, 14.697], [-3.141, 0.529, 14.715], [-7.918, 0.544, 14.743], [-7.949, 3.144, 14.71], [-6.411, 0.542, 17.046], [-1.624, 0.541, 17.012], [-1.616, 3.142, 16.996], [-6.411, 3.14, 17.049], [-8.805, 4.44, 17.032], [-4.018, 4.439, 17.053], [-8.8, 1.839, 17.044], [-4.011, 1.836, 17.056], [-4.893, 3.136, 19.39], [-0.105, 3.138, 19.356], [-0.105, 0.542, 19.353], [-4.901, 0.543, 19.407], [-7.276, 1.841, 19.37], [-2.498, 1.84, 19.349], [-7.282, 4.434, 19.358], [-2.506, 4.432, 19.346]]}}], "run_times": ["structure search with the learned potential PET-MAD (144 atoms): 1,077 s on 16 vCPUs (AMD EPYC).", "r²SCAN relaxation in our DFT code (144 atoms): 480 s on 16 vCPUs (AMD EPYC).", "r²SCAN single point in our DFT code (144 atoms): 1,271 s on 16 vCPUs (AMD EPYC)."]}